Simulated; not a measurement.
{"material": "Be₅Au on AlGaSb₂(110)", "family": "metallic compounds on III–V and II–VI semiconductors", "design": {"semiconductor": "AlGaSb2", "face": "(110)", "contact": "Be5Au"}, "name": "Be₅Au on AlGaSb₂(110)", "semiconductor": "AlGaSb2", "semiconductor_face": "(110)", "contact": "Be5Au", "contact_structure": "relaxed from COD 1510596", "contact_space_group": "F-43m", "spin": "none, so any magnetic order is left out", "terminating_element": null, "segregated_element": null, "method": "Periodic cells of alternating semiconductor and contact, each with two interfaces and its own orientation of the contact, which takes the strain. The learned potential PET-MAD chose each cell's endings and arrangement. Our DFT code then relaxed all but the semiconductor's middle in r²SCAN (PAW, 480 eV). A barrier joins r²SCAN's Fermi level to the bulk's HSE06 band edges through the electrostatic potential in that middle, with spin–orbit coupling in the valence edge. It and the interface energy are means of the cell's two interfaces. The interface energy is against the bulk semiconductor and the strained contact, whose strain energy is the learned potential's, at the chemical potentials given, which are in the middle of any range that is left free, and against the pure element for any added atoms. That with no reservoir has each cell at the potentials that favour it least, of those that the two crystals allow with the difference between the two mixed elements held as given. A relaxation has settled once its forces are under 0.12 eV/Å and the next step promises under 0.03 eV, or once they are under 0.35 eV/Å and two steps have gained under 0.03 eV.", "check_against_measurements": {"summary": "This method failed its comparison with measurements on such contacts. Against 47 published barriers of cleanly laid contacts on III–V crystals, nearly all pure metals and two on an antimony-covered face, it was 0.30 eV off (root mean square), and 0.19 eV too low on average. The difference between two contacts on one crystal was 0.22 eV off, which is worse than the 0.17 eV of predicting none, though the difference between two semiconductors under one metal did beat that. These compounds, the ordered alloys and interface energies are unchecked. So these values are this method's, and aren't known to be a real contact's.", "properties": {}}, "notes": ["every interface is clean and at 0 K; the search lets the outer 3 to 4 Å of each crystal mix, which for a reactive metal can take up most or all of the contact, as that may be only 11 Å thick", "the search is short and can miss the lowest arrangement, and the barriers have no image lowering or band bending", "the k-mesh is shifted to leave out the zone's centre, so states at a band's very edge aren't sampled; a negative barrier means that the Fermi level lies in the band, and its size is rough", "VASP supplied the band edges' small steps from the k-mesh to the true extrema, and the spin–orbit shift", "the two mixed elements' chemical potentials differ as the energies of formation of AlSb and GaSb do, or as nearly as the contact allows", "AlGaSb₂ is an ordered crystal, which stands for the alloy with equal parts", "a parent compound's calculated gap is 0.2 to 0.4 eV too narrow, so this crystal's is probably narrower than the real alloy's"], "electron_barrier_eV": 0.33, "hole_barrier_eV": 0.52, "hse06_band_gap_eV": 0.85, "interface_energy_J_per_m2": 0.87, "interface_energy_with_no_reservoir_J_per_m2": 0.96, "values_are": "means over the cells", "cells_without_a_result": 0, "barrier_standard_error_eV": 0.11, "barrier_standard_error_is": "from these cells' scatter", "chemical_potentials_against_the_elements_eV": {"Al": -0.3, "Ga": -0.23, "Sb": -0.23, "Be": -0.05, "Au": -0.27}, "cells": [{"contact_face": "(110)", "contact_strains_percent": [1.1, 0.9], "area_angstrom2": 53.6, "formula": "Al15Au14Be59Ga12Sb26", "electron_barrier_eV": 0.55, "hole_barrier_eV": 0.3, "interface_energy_J_per_m2": 0.7, "rough_electron_barriers_at_the_semiconductors_upper_and_lower_faces_from_the_field_in_its_middle_eV": [0.7, 0.4], "k_mesh": [4, 4, 1], "largest_force_eV_per_angstrom": 0.107, "relaxation_settled": true, "thickest_mixed_layer_angstrom": 0.0, "contact_atoms": 73, "contact_atoms_over_3.6_angstrom_from_the_semiconductors": 50, "structure_from_the_learned_potential": {"lattice_angstrom": [[4.358, 6.152, 0.0], [-4.358, 6.152, 0.0], [2.159, 1.143, 42.594]], "species": ["Be", "Be", "Be", "Be", "Be", "Be", "Be", "Be", "Au", "Au", "Be", "Be", "Be", "Be", "Be", "Be", "Be", "Au", "Au", "Al", "Be", "Be", "Be", "Be", "Al", "Al", "Sb", "Sb", "Sb", "Sb", "Ga", "Ga", "Sb", "Al", "Al", "Sb", "Sb", "Sb", "Ga", "Ga", "Sb", "Al", "Sb", "Al", "Ga", "Sb", "Ga", "Sb", "Sb", "Al", "Sb", "Al", "Ga", "Sb", "Ga", "Sb", "Sb", "Al", "Sb", "Al", "Ga", "Sb", "Ga", "Sb", "Sb", "Sb", "Al", "Al", "Ga", "Ga", "Sb", "Sb", "Sb", "Sb", "Al", "Al", "Au", "Au", "Be", "Be", "Be", "Be", "Be", "Be", "Be", "Be", "Au", "Au", "Be", "Be", "Be", "Be", "Be", "Be", "Be", "Be", "Au", "Au", "Be", "Be", "Be", "Be", "Be", "Be", "Be", "Be", "Be", "Be", "Au", "Au", "Be", "Be", "Be", "Be", "Be", "Be", "Be", "Be", "Be", "Be", "Au", "Au", "Be", "Be", "Be", "Be"], "cartesian_positions_angstrom": [[0.006, 0.922, -19.597], [0.006, 7.075, -19.577], [2.182, 4.031, -19.558], [-2.174, 4.031, -19.558], [1.095, 2.449, -18.555], [-1.087, 2.449, -18.556], [-1.076, 8.613, -18.527], [1.083, 8.612, -18.527], [0.004, 4.802, -18.464], [0.004, 10.934, -18.462], [2.186, 6.22, -18.412], [-2.173, 6.218, -18.406], [0.005, 0.892, -17.426], [0.004, 7.096, -17.363], [-2.196, 3.977, -17.342], [2.208, 3.977, -17.342], [0.006, 9.252, -16.519], [-2.164, 7.798, -16.464], [2.172, 7.798, -16.464], [0.006, 3.079, -16.302], [-3.26, 5.555, -16.252], [3.265, 5.555, -16.25], [1.107, 5.568, -16.232], [-1.101, 5.568, -16.23], [-2.132, 9.118, -14.323], [2.141, 9.113, -14.321], [0.006, 10.783, -14.157], [0.004, 4.659, -14.078], [2.191, 7.714, -12.019], [-2.179, 7.715, -12.023], [4.364, 6.193, -11.96], [0.005, 6.225, -11.879], [0.003, 10.771, -9.812], [2.18, 9.235, -9.821], [2.184, 3.081, -9.822], [0.004, 4.612, -9.776], [-2.178, 7.697, -7.639], [2.183, 7.697, -7.64], [0.002, 12.31, -7.623], [0.002, 6.168, -7.608], [0.0, 10.772, -5.448], [2.179, 3.076, -5.448], [0.0, 4.62, -5.448], [-2.179, 3.076, -5.448], [4.358, 6.152, -3.269], [-2.179, 7.684, -3.269], [0.0, 6.152, -3.269], [2.179, 7.684, -3.269], [0.0, 10.772, -1.09], [2.179, 3.076, -1.09], [0.0, 4.62, -1.09], [-2.179, 3.076, -1.09], [4.358, 6.152, 1.09], [-2.179, 7.684, 1.09], [0.0, 6.152, 1.09], [2.179, 7.684, 1.09], [0.0, 10.772, 3.269], [2.179, 3.076, 3.269], [0.0, 4.62, 3.269], [-2.179, 3.076, 3.269], [4.358, 6.152, 5.448], [-2.179, 7.684, 5.448], [0.0, 6.152, 5.448], [2.179, 7.684, 5.448], [-0.003, 4.6, 7.615], [-0.003, 10.752, 7.614], [-2.183, 9.216, 7.636], [2.175, 9.216, 7.637], [-0.005, 0.026, 9.749], [-0.005, 6.176, 9.753], [-2.182, 7.705, 9.836], [2.174, 7.705, 9.837], [-0.003, 10.901, 12.016], [-0.002, 4.744, 12.02], [2.175, 9.145, 12.105], [-2.186, 9.145, 12.105], [-0.011, 8.472, 13.546], [-0.012, 2.3, 13.548], [-0.008, 11.774, 14.279], [-0.008, 5.586, 14.293], [-2.185, 7.973, 14.382], [2.168, 7.973, 14.382], [1.09, 3.609, 15.402], [-1.118, 9.765, 15.402], [1.091, 9.764, 15.4], [-1.117, 3.61, 15.404], [-2.19, 5.874, 15.605], [2.165, 5.874, 15.606], [-0.009, 7.469, 15.651], [-0.01, 1.32, 15.662], [-0.01, 11.333, 16.488], [-0.01, 5.176, 16.494], [-2.191, 8.235, 16.564], [2.165, 8.235, 16.565], [-2.191, 4.316, 17.616], [2.17, 4.315, 17.614], [-0.013, 9.013, 17.634], [-0.014, 2.862, 17.636], [-1.092, 6.696, 17.68], [3.266, 6.696, 17.68], [1.066, 6.694, 17.68], [-3.292, 6.693, 17.68], [-0.015, 5.147, 18.717], [-0.015, 11.298, 18.716], [2.167, 8.246, 18.729], [-2.191, 8.246, 18.726], [-0.008, 7.428, 19.768], [-0.009, 1.276, 19.768], [-2.194, 5.91, 19.806], [2.165, 5.911, 19.808], [1.079, 9.77, 19.795], [1.08, 3.618, 19.794], [-1.109, 3.617, 19.796], [-1.109, 9.769, 19.794], [2.163, 8.228, 20.87], [-2.194, 8.224, 20.863], [-0.011, 5.153, 20.883], [-0.014, 11.306, 20.882], [-2.189, 4.359, 21.973], [2.17, 4.362, 21.965], [-0.013, 8.995, 21.922], [-0.017, 2.842, 21.923], [-1.1, 6.687, 21.95], [3.258, 6.692, 21.952], [1.069, 6.691, 21.952], [-3.289, 6.687, 21.95]]}, "structure_relaxed_in_r2scan": {"lattice_angstrom": [[4.358, 6.152, 0.0], [-4.358, 6.152, 0.0], [2.161, 1.131, 42.589]], "species": ["Be", "Be", "Be", "Be", "Be", "Be", "Be", "Be", "Au", "Au", "Be", "Be", "Be", "Be", "Be", "Be", "Be", "Au", "Au", "Al", "Be", "Be", "Be", "Be", "Al", "Al", "Sb", "Sb", "Sb", "Sb", "Ga", "Ga", "Sb", "Al", "Al", "Sb", "Sb", "Sb", "Ga", "Ga", "Sb", "Al", "Sb", "Al", "Ga", "Sb", "Ga", "Sb", "Sb", "Al", "Sb", "Al", "Ga", "Sb", "Ga", "Sb", "Sb", "Al", "Sb", "Al", "Ga", "Sb", "Ga", "Sb", "Sb", "Sb", "Al", "Al", "Ga", "Ga", "Sb", "Sb", "Sb", "Sb", "Al", "Al", "Au", "Au", "Be", "Be", "Be", "Be", "Be", "Be", "Be", "Be", "Au", "Au", "Be", "Be", "Be", "Be", "Be", "Be", "Be", "Be", "Au", "Au", "Be", "Be", "Be", "Be", "Be", "Be", "Be", "Be", "Be", "Be", "Au", "Au", "Be", "Be", "Be", "Be", "Be", "Be", "Be", "Be", "Be", "Be", "Au", "Au", "Be", "Be", "Be", "Be"], "cartesian_positions_angstrom": [[0.004, 0.924, -19.588], [0.004, 7.076, -19.574], [2.183, 4.029, -19.541], [-2.176, 4.029, -19.541], [1.095, 2.447, -18.514], [-1.088, 2.447, -18.514], [-1.078, 8.604, -18.494], [1.085, 8.604, -18.494], [0.003, 4.785, -18.458], [0.004, 10.917, -18.435], [2.184, 6.329, -18.462], [-2.176, 6.33, -18.464], [0.004, 0.898, -17.414], [0.004, 7.088, -17.359], [-2.205, 3.959, -17.312], [2.212, 3.959, -17.313], [0.004, 9.171, -16.502], [-2.151, 7.781, -16.472], [2.158, 7.781, -16.472], [0.004, 3.036, -16.274], [-3.244, 5.564, -16.255], [3.25, 5.565, -16.256], [1.118, 5.56, -16.25], [-1.111, 5.56, -16.249], [-2.134, 9.124, -14.344], [2.14, 9.124, -14.345], [0.003, 10.784, -14.143], [0.003, 4.66, -14.065], [2.193, 7.72, -12.024], [-2.186, 7.72, -12.024], [4.362, 6.194, -11.936], [0.004, 6.247, -11.85], [0.003, 10.77, -9.807], [2.179, 9.218, -9.821], [2.185, 3.066, -9.821], [0.003, 4.61, -9.779], [-2.179, 7.691, -7.634], [2.182, 7.691, -7.634], [0.002, 12.3, -7.624], [0.002, 6.156, -7.613], [0.0, 10.772, -5.448], [2.179, 3.076, -5.448], [0.0, 4.62, -5.448], [-2.179, 3.076, -5.448], [4.358, 6.152, -3.269], [-2.179, 7.684, -3.269], [0.0, 6.152, -3.269], [2.179, 7.684, -3.269], [0.0, 10.772, -1.09], [2.179, 3.076, -1.09], [0.0, 4.62, -1.09], [-2.179, 3.076, -1.09], [4.358, 6.152, 1.09], [-2.179, 7.684, 1.09], [0.0, 6.152, 1.09], [2.179, 7.684, 1.09], [0.0, 10.772, 3.269], [2.179, 3.076, 3.269], [0.0, 4.62, 3.269], [-2.179, 3.076, 3.269], [4.358, 6.152, 5.448], [-2.179, 7.684, 5.448], [0.0, 6.152, 5.448], [2.179, 7.684, 5.448], [-0.004, 4.612, 7.605], [-0.004, 10.764, 7.605], [-2.183, 9.221, 7.633], [2.175, 9.221, 7.633], [-0.007, 0.04, 9.722], [-0.007, 6.191, 9.723], [-2.186, 7.712, 9.822], [2.172, 7.711, 9.822], [-0.01, 10.925, 11.995], [-0.011, 4.771, 11.995], [2.168, 9.157, 12.096], [-2.189, 9.158, 12.096], [-0.011, 8.575, 13.592], [-0.012, 2.422, 13.59], [-0.011, 11.661, 14.311], [-0.011, 5.502, 14.313], [-2.192, 7.977, 14.354], [2.168, 7.978, 14.354], [1.092, 3.612, 15.432], [-1.118, 9.764, 15.431], [1.094, 9.765, 15.431], [-1.117, 3.611, 15.433], [-2.191, 5.913, 15.611], [2.167, 5.913, 15.612], [-0.014, 7.429, 15.625], [-0.013, 1.28, 15.626], [-0.012, 11.333, 16.497], [-0.012, 5.18, 16.499], [-2.192, 8.213, 16.544], [2.166, 8.214, 16.545], [-2.193, 4.351, 17.595], [2.165, 4.35, 17.597], [-0.013, 8.988, 17.643], [-0.013, 2.835, 17.644], [-1.092, 6.683, 17.675], [3.266, 6.684, 17.675], [1.066, 6.683, 17.675], [-3.292, 6.683, 17.675], [-0.014, 5.141, 18.736], [-0.013, 11.292, 18.734], [2.166, 8.237, 18.738], [-2.193, 8.239, 18.735], [-0.014, 7.464, 19.743], [-0.016, 1.311, 19.742], [-2.192, 5.907, 19.811], [2.166, 5.907, 19.814], [1.076, 9.764, 19.796], [1.076, 3.612, 19.794], [-1.103, 3.612, 19.797], [-1.103, 9.764, 19.794], [2.165, 8.217, 20.878], [-2.193, 8.212, 20.873], [-0.013, 5.129, 20.909], [-0.014, 11.281, 20.908], [-2.194, 4.417, 22.009], [2.163, 4.423, 22.015], [-0.012, 8.989, 21.94], [-0.015, 2.838, 21.941], [-1.11, 6.682, 21.964], [3.251, 6.686, 21.964], [1.08, 6.685, 21.964], [-3.277, 6.682, 21.964]]}}, {"contact_face": "(110)", "contact_strains_percent": [1.1, 0.9], "area_angstrom2": 53.6, "formula": "Al14Au14Be66Ga12Sb26", "electron_barrier_eV": 0.18, "hole_barrier_eV": 0.67, "interface_energy_J_per_m2": 0.88, "k_mesh": [4, 4, 1], "largest_force_eV_per_angstrom": 0.093, "relaxation_settled": true, "thickest_mixed_layer_angstrom": 0.0, "contact_atoms": 80, "contact_atoms_over_3.6_angstrom_from_the_semiconductors": 64, "structure_from_the_learned_potential": {"lattice_angstrom": [[4.358, 6.152, 0.0], [-4.358, 6.152, 0.0], [-0.008, -0.032, 43.197]], "species": ["Be", "Be", "Be", "Be", "Be", "Be", "Au", "Au", "Be", "Be", "Be", "Be", "Be", "Be", "Be", "Be", "Au", "Au", "Be", "Be", "Be", "Be", "Be", "Be", "Al", "Al", "Sb", "Sb", "Sb", "Sb", "Ga", "Ga", "Sb", "Sb", "Al", "Al", "Sb", "Sb", "Ga", "Ga", "Sb", "Al", "Sb", "Al", "Ga", "Sb", "Ga", "Sb", "Sb", "Al", "Sb", "Al", "Ga", "Sb", "Ga", "Sb", "Sb", "Al", "Sb", "Al", "Ga", "Sb", "Ga", "Sb", "Al", "Al", "Sb", "Sb", "Ga", "Ga", "Sb", "Sb", "Sb", "Sb", "Al", "Al", "Be", "Be", "Be", "Be", "Be", "Be", "Au", "Au", "Be", "Be", "Be", "Be", "Be", "Be", "Be", "Be", "Au", "Au", "Be", "Be", "Be", "Be", "Be", "Be", "Be", "Be", "Be", "Be", "Au", "Au", "Be", "Be", "Be", "Be", "Be", "Be", "Be", "Be", "Be", "Be", "Au", "Au", "Be", "Be", "Be", "Be", "Be", "Be", "Be", "Be", "Be", "Be", "Au", "Au", "Be", "Be"], "cartesian_positions_angstrom": [[2.188, 5.36, -19.469], [-2.171, 5.36, -19.469], [0.009, 8.455, -19.448], [0.009, 2.303, -19.448], [-2.165, 3.145, -18.418], [2.194, 3.145, -18.418], [0.008, 10.759, -18.413], [0.008, 4.607, -18.413], [3.285, 6.908, -18.402], [-1.073, 6.909, -18.402], [1.088, 6.909, -18.402], [-3.27, 6.909, -18.402], [2.188, 5.457, -17.236], [-2.17, 5.457, -17.236], [0.01, 2.226, -17.215], [0.01, 8.378, -17.215], [2.189, 7.769, -16.384], [-2.169, 7.769, -16.384], [0.005, 6.113, -16.329], [0.005, 12.265, -16.329], [-1.1, 10.022, -16.283], [-1.1, 3.87, -16.283], [1.112, 3.87, -16.282], [1.112, 10.022, -16.281], [-2.174, 9.132, -14.194], [2.184, 9.132, -14.194], [0.007, 10.801, -14.154], [0.007, 4.649, -14.155], [-2.172, 7.696, -11.976], [2.187, 7.697, -11.976], [0.006, 0.046, -11.948], [0.006, 6.199, -11.949], [0.005, 4.614, -9.809], [0.004, 10.764, -9.809], [2.182, 9.237, -9.794], [-2.175, 9.236, -9.794], [-2.176, 7.692, -7.63], [2.183, 7.692, -7.63], [0.002, 6.158, -7.62], [0.003, 12.31, -7.62], [0.0, 10.772, -5.448], [2.179, 3.076, -5.448], [0.0, 4.62, -5.448], [-2.179, 3.076, -5.448], [4.358, 6.152, -3.269], [-2.179, 7.684, -3.269], [0.0, 6.152, -3.269], [2.179, 7.684, -3.269], [0.0, 10.772, -1.09], [2.179, 3.076, -1.09], [0.0, 4.62, -1.09], [-2.179, 3.076, -1.09], [4.358, 6.152, 1.09], [-2.179, 7.684, 1.09], [0.0, 6.152, 1.09], [2.179, 7.684, 1.09], [0.0, 10.772, 3.269], [2.179, 3.076, 3.269], [0.0, 4.62, 3.269], [-2.179, 3.076, 3.269], [4.358, 6.152, 5.448], [-2.179, 7.684, 5.448], [0.0, 6.152, 5.448], [2.179, 7.684, 5.448], [2.177, 9.228, 7.612], [-2.18, 9.228, 7.612], [-0.001, 10.756, 7.632], [-0.001, 4.604, 7.632], [-0.0, 0.034, 9.77], [0.0, 6.187, 9.77], [-2.178, 7.684, 9.796], [2.18, 7.685, 9.796], [0.001, 10.789, 11.978], [0.001, 4.637, 11.978], [-2.179, 9.12, 12.015], [2.18, 9.12, 12.015], [1.106, 9.998, 14.102], [1.106, 3.846, 14.102], [-1.105, 3.846, 14.103], [-1.105, 9.998, 14.103], [0.001, 6.099, 14.15], [0.001, 12.251, 14.15], [-2.174, 7.748, 14.201], [2.185, 7.748, 14.201], [0.004, 8.357, 15.036], [0.004, 2.204, 15.036], [-2.178, 5.434, 15.058], [2.181, 5.434, 15.058], [-3.276, 6.887, 16.222], [1.082, 6.887, 16.222], [-1.079, 6.886, 16.224], [3.279, 6.886, 16.224], [0.002, 4.585, 16.233], [0.002, 10.738, 16.233], [-2.17, 9.281, 16.226], [-2.17, 3.128, 16.227], [0.002, 8.431, 17.266], [0.002, 2.279, 17.266], [-2.177, 5.336, 17.289], [2.181, 5.337, 17.289], [0.012, 6.135, 18.321], [0.012, 12.287, 18.321], [-1.095, 3.806, 18.357], [-1.095, 9.958, 18.357], [2.18, 7.657, 18.38], [-2.178, 7.657, 18.38], [1.097, 9.959, 18.359], [1.097, 3.806, 18.359], [-2.178, 5.34, 19.434], [2.18, 5.34, 19.434], [0.001, 8.413, 19.433], [0.001, 2.261, 19.433], [2.191, 9.183, 20.503], [-2.168, 9.183, 20.503], [1.085, 6.88, 20.509], [-3.273, 6.88, 20.509], [0.0, 4.572, 20.511], [0.0, 10.724, 20.511], [-1.085, 6.88, 20.511], [3.274, 6.88, 20.511], [0.0, 8.41, 21.583], [0.0, 2.258, 21.583], [-2.178, 5.337, 21.582], [2.18, 5.337, 21.582], [0.01, 6.128, 22.685], [0.01, 12.28, 22.685], [-1.096, 3.801, 22.66], [-1.096, 9.953, 22.66], [2.179, 7.652, 22.64], [-2.18, 7.652, 22.64], [1.095, 9.954, 22.661], [1.095, 3.802, 22.661]]}, "structure_relaxed_in_r2scan": {"lattice_angstrom": [[4.358, 6.152, 0.0], [-4.358, 6.152, 0.0], [-0.005, -0.034, 43.171]], "species": ["Be", "Be", "Be", "Be", "Be", "Be", "Au", "Au", "Be", "Be", "Be", "Be", "Be", "Be", "Be", "Be", "Au", "Au", "Be", "Be", "Be", "Be", "Be", "Be", "Al", "Al", "Sb", "Sb", "Sb", "Sb", "Ga", "Ga", "Sb", "Sb", "Al", "Al", "Sb", "Sb", "Ga", "Ga", "Sb", "Al", "Sb", "Al", "Ga", "Sb", "Ga", "Sb", "Sb", "Al", "Sb", "Al", "Ga", "Sb", "Ga", "Sb", "Sb", "Al", "Sb", "Al", "Ga", "Sb", "Ga", "Sb", "Al", "Al", "Sb", "Sb", "Ga", "Ga", "Sb", "Sb", "Sb", "Sb", "Al", "Al", "Be", "Be", "Be", "Be", "Be", "Be", "Au", "Au", "Be", "Be", "Be", "Be", "Be", "Be", "Be", "Be", "Au", "Au", "Be", "Be", "Be", "Be", "Be", "Be", "Be", "Be", "Be", "Be", "Au", "Au", "Be", "Be", "Be", "Be", "Be", "Be", "Be", "Be", "Be", "Be", "Au", "Au", "Be", "Be", "Be", "Be", "Be", "Be", "Be", "Be", "Be", "Be", "Au", "Au", "Be", "Be"], "cartesian_positions_angstrom": [[2.185, 5.387, -19.433], [-2.173, 5.387, -19.433], [0.007, 8.498, -19.42], [0.007, 2.345, -19.42], [-2.172, 3.132, -18.402], [2.186, 3.132, -18.402], [0.006, 10.808, -18.397], [0.006, 4.656, -18.397], [3.274, 6.956, -18.378], [-1.084, 6.956, -18.378], [1.097, 6.956, -18.378], [-3.261, 6.956, -18.378], [2.185, 5.535, -17.172], [-2.173, 5.535, -17.172], [0.006, 2.246, -17.203], [0.006, 8.398, -17.203], [2.185, 7.805, -16.392], [-2.173, 7.805, -16.392], [0.006, 6.202, -16.317], [0.006, 12.354, -16.317], [-1.117, 10.058, -16.309], [-1.117, 3.906, -16.309], [1.129, 3.906, -16.309], [1.129, 10.058, -16.309], [-2.173, 9.07, -14.205], [2.185, 9.07, -14.205], [0.006, 10.713, -14.095], [0.006, 4.561, -14.095], [-2.175, 7.658, -11.965], [2.184, 7.658, -11.965], [0.004, 0.019, -11.948], [0.004, 6.171, -11.948], [0.003, 4.598, -9.811], [0.003, 10.75, -9.811], [2.182, 9.208, -9.799], [-2.176, 9.208, -9.799], [-2.177, 7.675, -7.621], [2.181, 7.675, -7.621], [0.002, 6.138, -7.633], [0.002, 12.29, -7.633], [0.0, 10.772, -5.448], [2.179, 3.076, -5.448], [0.0, 4.62, -5.448], [-2.179, 3.076, -5.448], [4.358, 6.152, -3.269], [-2.179, 7.684, -3.269], [0.0, 6.152, -3.269], [2.179, 7.684, -3.269], [0.0, 10.772, -1.09], [2.179, 3.076, -1.09], [0.0, 4.62, -1.09], [-2.179, 3.076, -1.09], [4.358, 6.152, 1.09], [-2.179, 7.684, 1.09], [0.0, 6.152, 1.09], [2.179, 7.684, 1.09], [0.0, 10.772, 3.269], [2.179, 3.076, 3.269], [0.0, 4.62, 3.269], [-2.179, 3.076, 3.269], [4.358, 6.152, 5.448], [-2.179, 7.684, 5.448], [0.0, 6.152, 5.448], [2.179, 7.684, 5.448], [2.179, 9.215, 7.626], [-2.179, 9.215, 7.626], [0.0, 10.758, 7.628], [0.0, 4.606, 7.628], [0.0, 0.017, 9.772], [0.0, 6.169, 9.772], [-2.179, 7.659, 9.789], [2.18, 7.659, 9.789], [0.001, 10.714, 11.927], [0.001, 4.562, 11.927], [-2.178, 9.066, 12.032], [2.18, 9.066, 12.032], [1.124, 10.031, 14.135], [1.124, 3.879, 14.135], [-1.122, 3.879, 14.135], [-1.122, 10.031, 14.135], [0.001, 6.178, 14.14], [0.001, 12.33, 14.14], [-2.178, 7.778, 14.213], [2.18, 7.778, 14.213], [0.001, 8.371, 15.027], [0.001, 2.219, 15.027], [-2.178, 5.508, 14.999], [2.18, 5.508, 14.999], [-3.267, 6.929, 16.201], [1.092, 6.929, 16.201], [-1.09, 6.929, 16.2], [3.269, 6.929, 16.2], [0.002, 4.628, 16.222], [0.002, 10.78, 16.222], [-2.176, 9.262, 16.224], [-2.176, 3.109, 16.224], [0.001, 8.469, 17.244], [0.001, 2.317, 17.244], [-2.178, 5.359, 17.258], [2.18, 5.359, 17.258], [0.004, 6.12, 18.324], [0.004, 12.272, 18.324], [-1.096, 3.817, 18.333], [-1.096, 9.969, 18.333], [2.18, 7.669, 18.379], [-2.178, 7.669, 18.379], [1.099, 9.969, 18.333], [1.099, 3.817, 18.333], [-2.178, 5.36, 19.423], [2.18, 5.36, 19.423], [0.001, 8.429, 19.416], [0.001, 2.277, 19.416], [2.183, 9.169, 20.498], [-2.175, 9.169, 20.498], [1.093, 6.887, 20.498], [-3.265, 6.887, 20.498], [0.0, 4.573, 20.499], [0.0, 10.725, 20.499], [-1.091, 6.888, 20.498], [3.267, 6.888, 20.498], [0.001, 8.428, 21.579], [0.001, 2.276, 21.579], [-2.178, 5.359, 21.574], [2.18, 5.359, 21.574], [0.003, 6.116, 22.672], [0.003, 12.268, 22.672], [-1.096, 3.814, 22.664], [-1.096, 9.966, 22.664], [2.18, 7.666, 22.618], [-2.178, 7.666, 22.618], [1.099, 9.966, 22.664], [1.099, 3.814, 22.664]]}}, {"contact_face": "(110)", "contact_strains_percent": [1.1, 0.9], "area_angstrom2": 80.4, "formula": "Al19Au22Be98Ga18Sb36", "electron_barrier_eV": 0.27, "hole_barrier_eV": 0.58, "interface_energy_J_per_m2": 1.03, "k_mesh": [4, 4, 1], "largest_force_eV_per_angstrom": 0.096, "relaxation_settled": true, "thickest_mixed_layer_angstrom": 0.0, "contact_atoms": 120, "contact_atoms_over_3.6_angstrom_from_the_semiconductors": 87, "structure_from_the_learned_potential": {"lattice_angstrom": [[4.358, 6.152, 0.0], [-8.716, 6.152, 0.0], [0.741, -5.174, 41.233]], "species": ["Be", "Be", "Be", "Be", "Be", "Be", "Au", "Au", "Be", "Au", "Be", "Be", "Be", "Be", "Be", "Be", "Be", "Be", "Be", "Be", "Be", "Be", "Be", "Be", "Au", "Be", "Be", "Au", "Be", "Au", "Be", "Be", "Be", "Be", "Be", "Be", "Au", "Ga", "Ga", "Sb", "Ga", "Sb", "Sb", "Sb", "Sb", "Al", "Al", "Sb", "Al", "Sb", "Ga", "Sb", "Ga", "Sb", "Ga", "Sb", "Al", "Sb", "Al", "Sb", "Al", "Ga", "Sb", "Ga", "Sb", "Ga", "Sb", "Sb", "Al", "Sb", "Al", "Sb", "Al", "Ga", "Sb", "Ga", "Sb", "Ga", "Sb", "Sb", "Al", "Sb", "Al", "Sb", "Al", "Ga", "Sb", "Ga", "Sb", "Ga", "Sb", "Sb", "Sb", "Al", "Sb", "Al", "Al", "Ga", "Ga", "Ga", "Sb", "Sb", "Sb", "Sb", "Sb", "Sb", "Al", "Al", "Al", "Al", "Be", "Be", "Be", "Be", "Be", "Be", "Au", "Be", "Au", "Be", "Au", "Be", "Be", "Be", "Be", "Be", "Be", "Be", "Be", "Be", "Au", "Be", "Be", "Be", "Be", "Be", "Be", "Au", "Au", "Be", "Be", "Be", "Be", "Be", "Be", "Be", "Be", "Be", "Be", "Be", "Be", "Au", "Au", "Au", "Be", "Be", "Be", "Be", "Be", "Be", "Be", "Be", "Be", "Be", "Be", "Be", "Be", "Be", "Be", "Au", "Au", "Au", "Be", "Be", "Be", "Be", "Be", "Be", "Be", "Be", "Be", "Be", "Be", "Be", "Be", "Be", "Be", "Au", "Au", "Au", "Be", "Be", "Be"], "cartesian_positions_angstrom": [[3.06, 6.168, -17.415], [-2.752, 4.112, -17.402], [-4.206, 8.211, -17.391], [0.89, 3.097, -17.399], [-6.37, 5.126, -17.392], [-0.557, 7.201, -17.392], [-4.199, 5.877, -16.362], [-5.645, 10.019, -16.358], [-0.209, 1.566, -16.346], [1.616, 7.976, -16.344], [-3.835, 11.784, -16.345], [-1.65, 5.668, -16.336], [-2.375, 7.695, -16.333], [-0.92, 3.608, -16.335], [0.994, 5.407, -16.306], [-3.1, 9.753, -16.306], [-0.479, 9.546, -16.208], [-6.226, 7.503, -16.211], [3.095, 6.189, -15.202], [-0.579, 7.202, -15.196], [0.841, 3.082, -15.195], [-6.4, 5.091, -15.178], [-4.137, 8.223, -15.161], [-2.674, 4.149, -15.151], [-7.781, 6.944, -14.375], [-1.294, 2.367, -14.331], [-2.79, 6.391, -14.327], [-0.477, 4.929, -14.333], [-4.204, 10.566, -14.304], [-1.93, 8.996, -14.284], [1.247, 6.653, -14.189], [-5.268, 6.669, -14.175], [-6.009, 8.702, -14.183], [1.998, 4.633, -14.171], [-4.515, 4.648, -14.129], [0.58, 8.751, -14.128], [-5.436, 9.958, -12.337], [4.1, 6.184, -12.162], [-4.17, 5.957, -12.136], [-2.342, 1.685, -12.067], [-0.118, 6.025, -12.04], [-2.163, 7.726, -11.879], [-6.465, 7.407, -11.862], [-4.341, 4.612, -9.845], [0.014, 4.582, -9.809], [-2.192, 3.108, -9.8], [-6.505, 9.269, -9.798], [-4.328, 10.834, -9.761], [-2.185, 9.276, -9.748], [2.15, 7.697, -7.646], [-4.343, 6.149, -7.643], [-6.512, 7.697, -7.642], [-0.007, 6.134, -7.632], [-2.169, 7.685, -7.618], [-0.012, 0.078, -7.564], [-4.358, 4.62, -5.448], [-2.179, 9.228, -5.448], [-4.358, 10.772, -5.448], [2.179, 3.076, -5.448], [0.0, 4.62, -5.448], [-2.179, 3.076, -5.448], [-4.358, 6.152, -3.269], [-2.179, 7.684, -3.269], [4.358, 6.152, -3.269], [-6.537, 7.684, -3.269], [0.0, 6.152, -3.269], [2.179, 7.684, -3.269], [-4.358, 4.62, -1.09], [-2.179, 9.228, -1.09], [-4.358, 10.772, -1.09], [2.179, 3.076, -1.09], [0.0, 4.62, -1.09], [-2.179, 3.076, -1.09], [-4.358, 6.152, 1.09], [-2.179, 7.684, 1.09], [4.358, 6.152, 1.09], [-6.537, 7.684, 1.09], [0.0, 6.152, 1.09], [2.179, 7.684, 1.09], [-4.358, 4.62, 3.269], [-2.179, 9.228, 3.269], [-4.358, 10.772, 3.269], [2.179, 3.076, 3.269], [0.0, 4.62, 3.269], [-2.179, 3.076, 3.269], [-4.358, 6.152, 5.448], [-2.179, 7.684, 5.448], [4.358, 6.152, 5.448], [-6.537, 7.684, 5.448], [0.0, 6.152, 5.448], [2.179, 7.684, 5.448], [-4.351, 10.763, 7.615], [0.007, 4.603, 7.619], [-2.179, 3.078, 7.618], [-4.365, 4.596, 7.632], [-6.528, 9.226, 7.628], [-2.183, 9.208, 7.637], [-0.012, 0.045, 9.75], [0.017, 6.18, 9.765], [-4.388, 6.167, 9.782], [-2.174, 7.646, 9.818], [-6.531, 7.686, 9.821], [-2.183, 1.563, 9.817], [-4.283, 10.765, 11.845], [0.091, 4.524, 11.878], [-4.43, 4.661, 12.022], [-2.259, 3.071, 12.029], [-6.399, 9.133, 12.046], [-2.236, 9.075, 12.059], [2.343, 7.349, 13.993], [-5.939, 5.632, 14.068], [-6.672, 7.713, 14.106], [0.539, 5.614, 14.111], [-0.188, 7.67, 14.13], [1.275, 3.566, 14.169], [-0.901, 9.689, 14.187], [-4.091, 12.053, 14.244], [-4.978, 9.405, 14.276], [-2.639, 7.964, 14.296], [-3.459, 5.397, 14.291], [-1.24, 3.814, 14.363], [-4.835, 7.182, 15.118], [-2.753, 10.24, 15.152], [-1.323, 6.122, 15.164], [2.4, 5.101, 15.156], [-3.443, 3.068, 15.193], [0.189, 1.988, 15.2], [-6.986, 6.424, 16.165], [0.332, 4.396, 16.181], [-4.537, 10.725, 16.303], [-4.911, 4.859, 16.314], [-3.817, 8.701, 16.313], [-3.086, 6.637, 16.316], [3.468, 6.632, 16.317], [-2.378, 4.6, 16.327], [-1.175, 8.438, 16.311], [-1.639, 2.515, 16.348], [-6.359, 8.914, 16.355], [0.91, 6.903, 16.388], [-2.719, 10.233, 17.363], [-1.275, 6.128, 17.38], [0.183, 2.011, 17.388], [-4.92, 7.142, 17.376], [2.351, 5.092, 17.379], [-3.465, 3.046, 17.4], [2.38, 7.402, 18.458], [-3.438, 5.364, 18.425], [-4.877, 9.458, 18.417], [-6.73, 7.647, 18.469], [0.534, 5.596, 18.461], [-0.918, 9.708, 18.456], [-2.729, 7.917, 18.475], [-4.188, 12.011, 18.477], [-1.285, 3.808, 18.479], [-6.001, 5.61, 18.455], [1.262, 3.557, 18.458], [-0.199, 7.665, 18.472], [-4.917, 7.142, 19.527], [2.344, 5.091, 19.532], [-3.472, 3.044, 19.545], [0.163, 2.016, 19.536], [-1.288, 6.111, 19.536], [-2.741, 10.222, 19.527], [-1.279, 8.423, 20.614], [-7.088, 6.37, 20.596], [0.174, 4.319, 20.6], [-1.649, 2.523, 20.613], [-3.1, 6.625, 20.607], [-4.552, 10.725, 20.607], [-6.366, 8.937, 20.608], [0.896, 6.884, 20.611], [-4.915, 4.836, 20.61], [3.435, 6.634, 20.611], [-2.377, 4.583, 20.616], [-3.826, 8.685, 20.604], [0.166, 2.018, 21.684], [-1.291, 6.115, 21.686], [-2.739, 10.215, 21.678], [-3.469, 3.038, 21.69], [-4.924, 7.143, 21.673], [2.343, 5.088, 21.681], [-4.895, 9.46, 22.764], [2.38, 7.405, 22.782], [-3.435, 5.35, 22.765], [-0.918, 9.699, 22.762], [-6.728, 7.655, 22.758], [0.532, 5.594, 22.75], [-1.284, 3.807, 22.748], [-2.736, 7.907, 22.743], [-4.183, 12.015, 22.738], [-0.195, 7.655, 22.767], [-6.005, 5.611, 22.754], [1.262, 3.558, 22.758]]}, "structure_relaxed_in_r2scan": {"lattice_angstrom": [[4.358, 6.152, 0.0], [-8.716, 6.152, 0.0], [0.745, -5.169, 41.208]], "species": ["Be", "Be", "Be", "Be", "Be", "Be", "Au", "Au", "Be", "Au", "Be", "Be", "Be", "Be", "Be", "Be", "Be", "Be", "Be", "Be", "Be", "Be", "Be", "Be", "Au", "Be", "Be", "Au", "Be", "Au", "Be", "Be", "Be", "Be", "Be", "Be", "Au", "Ga", "Ga", "Sb", "Ga", "Sb", "Sb", "Sb", "Sb", "Al", "Al", "Sb", "Al", "Sb", "Ga", "Sb", "Ga", "Sb", "Ga", "Sb", "Al", "Sb", "Al", "Sb", "Al", "Ga", "Sb", "Ga", "Sb", "Ga", "Sb", "Sb", "Al", "Sb", "Al", "Sb", "Al", "Ga", "Sb", "Ga", "Sb", "Ga", "Sb", "Sb", "Al", "Sb", "Al", "Sb", "Al", "Ga", "Sb", "Ga", "Sb", "Ga", "Sb", "Sb", "Sb", "Al", "Sb", "Al", "Al", "Ga", "Ga", "Ga", "Sb", "Sb", "Sb", "Sb", "Sb", "Sb", "Al", "Al", "Al", "Al", "Be", "Be", "Be", "Be", "Be", "Be", "Au", "Be", "Au", "Be", "Au", "Be", "Be", "Be", "Be", "Be", "Be", "Be", "Be", "Be", "Au", "Be", "Be", "Be", "Be", "Be", "Be", "Au", "Au", "Be", "Be", "Be", "Be", "Be", "Be", "Be", "Be", "Be", "Be", "Be", "Be", "Au", "Au", "Au", "Be", "Be", "Be", "Be", "Be", "Be", "Be", "Be", "Be", "Be", "Be", "Be", "Be", "Be", "Be", "Au", "Au", "Au", "Be", "Be", "Be", "Be", "Be", "Be", "Be", "Be", "Be", "Be", "Be", "Be", "Be", "Be", "Be", "Au", "Au", "Au", "Be", "Be", "Be"], "cartesian_positions_angstrom": [[3.058, 6.165, -17.378], [-2.744, 4.101, -17.381], [-4.2, 8.202, -17.369], [0.908, 3.091, -17.372], [-6.354, 5.117, -17.362], [-0.55, 7.206, -17.38], [-4.183, 5.863, -16.377], [-5.628, 10.021, -16.342], [-0.203, 1.566, -16.317], [1.639, 7.975, -16.339], [-3.834, 11.773, -16.305], [-1.636, 5.66, -16.328], [-2.374, 7.69, -16.306], [-0.909, 3.619, -16.306], [0.891, 5.402, -16.361], [-3.092, 9.747, -16.28], [-0.529, 9.536, -16.211], [-6.281, 7.506, -16.241], [3.128, 6.212, -15.151], [-0.588, 7.186, -15.194], [0.845, 3.088, -15.18], [-6.402, 5.077, -15.146], [-4.124, 8.229, -15.137], [-2.654, 4.162, -15.118], [-7.756, 6.952, -14.356], [-1.234, 2.393, -14.338], [-2.743, 6.374, -14.384], [-0.458, 4.921, -14.341], [-4.172, 10.565, -14.302], [-1.934, 8.993, -14.28], [1.243, 6.641, -14.225], [-5.264, 6.66, -14.228], [-5.998, 8.674, -14.185], [2.011, 4.633, -14.162], [-4.498, 4.648, -14.13], [0.566, 8.761, -14.168], [-5.403, 9.89, -12.346], [4.033, 6.156, -12.235], [-4.172, 5.988, -12.147], [-2.379, 1.666, -12.056], [-0.178, 6.028, -12.072], [-2.191, 7.766, -11.861], [-6.484, 7.372, -11.776], [-4.339, 4.631, -9.84], [0.017, 4.606, -9.819], [-2.186, 3.112, -9.795], [-6.51, 9.271, -9.77], [-4.33, 10.837, -9.779], [-2.177, 9.28, -9.725], [2.146, 7.694, -7.638], [-4.338, 6.142, -7.648], [-6.511, 7.681, -7.629], [-0.007, 6.123, -7.638], [-2.165, 7.678, -7.601], [-0.023, 0.069, -7.581], [-4.358, 4.62, -5.448], [-2.179, 9.228, -5.448], [-4.358, 10.772, -5.448], [2.179, 3.076, -5.448], [0.0, 4.62, -5.448], [-2.179, 3.076, -5.448], [-4.358, 6.152, -3.269], [-2.179, 7.684, -3.269], [4.358, 6.152, -3.269], [-6.537, 7.684, -3.269], [0.0, 6.152, -3.269], [2.179, 7.684, -3.269], [-4.358, 4.62, -1.09], [-2.179, 9.228, -1.09], [-4.358, 10.772, -1.09], [2.179, 3.076, -1.09], [0.0, 4.62, -1.09], [-2.179, 3.076, -1.09], [-4.358, 6.152, 1.09], [-2.179, 7.684, 1.09], [4.358, 6.152, 1.09], [-6.537, 7.684, 1.09], [0.0, 6.152, 1.09], [2.179, 7.684, 1.09], [-4.358, 4.62, 3.269], [-2.179, 9.228, 3.269], [-4.358, 10.772, 3.269], [2.179, 3.076, 3.269], [0.0, 4.62, 3.269], [-2.179, 3.076, 3.269], [-4.358, 6.152, 5.448], [-2.179, 7.684, 5.448], [4.358, 6.152, 5.448], [-6.537, 7.684, 5.448], [0.0, 6.152, 5.448], [2.179, 7.684, 5.448], [-4.348, 10.78, 7.602], [0.01, 4.62, 7.621], [-2.182, 3.088, 7.627], [-4.368, 4.612, 7.633], [-6.526, 9.234, 7.637], [-2.185, 9.208, 7.645], [0.004, 0.056, 9.728], [0.01, 6.205, 9.753], [-4.386, 6.174, 9.788], [-2.184, 7.666, 9.832], [-6.526, 7.702, 9.826], [-2.174, 1.565, 9.816], [-4.305, 10.801, 11.825], [0.098, 4.516, 11.836], [-4.421, 4.645, 12.021], [-2.24, 3.073, 12.037], [-6.407, 9.148, 12.071], [-2.273, 9.094, 12.094], [2.356, 7.327, 13.963], [-5.955, 5.646, 14.136], [-6.651, 7.713, 14.122], [0.578, 5.6, 14.081], [-0.18, 7.668, 14.159], [1.286, 3.56, 14.225], [-0.902, 9.682, 14.217], [-4.069, 12.042, 14.248], [-4.942, 9.388, 14.342], [-2.607, 7.953, 14.316], [-3.405, 5.406, 14.318], [-1.211, 3.823, 14.366], [-4.806, 7.193, 15.083], [-2.758, 10.214, 15.149], [-1.307, 6.115, 15.158], [2.42, 5.095, 15.138], [-3.406, 3.091, 15.138], [0.185, 1.978, 15.172], [-7.07, 6.426, 16.226], [0.288, 4.409, 16.213], [-4.533, 10.718, 16.275], [-4.885, 4.863, 16.322], [-3.798, 8.694, 16.302], [-3.069, 6.648, 16.287], [3.48, 6.625, 16.288], [-2.372, 4.599, 16.298], [-1.27, 8.43, 16.358], [-1.641, 2.498, 16.314], [-6.342, 8.905, 16.37], [0.922, 6.906, 16.38], [-2.707, 10.238, 17.356], [-1.254, 6.123, 17.36], [0.199, 2.001, 17.363], [-4.912, 7.134, 17.36], [2.359, 5.086, 17.361], [-3.469, 3.046, 17.373], [2.342, 7.425, 18.473], [-3.491, 5.353, 18.447], [-4.926, 9.449, 18.425], [-6.728, 7.645, 18.458], [0.536, 5.594, 18.443], [-0.916, 9.708, 18.433], [-2.728, 7.91, 18.471], [-4.18, 12.002, 18.438], [-1.271, 3.808, 18.447], [-6.006, 5.606, 18.441], [1.256, 3.555, 18.433], [-0.204, 7.666, 18.45], [-4.905, 7.131, 19.523], [2.357, 5.081, 19.52], [-3.457, 3.039, 19.53], [0.166, 2.014, 19.525], [-1.282, 6.103, 19.526], [-2.726, 10.214, 19.524], [-1.331, 8.445, 20.614], [-7.132, 6.392, 20.583], [0.133, 4.337, 20.604], [-1.646, 2.526, 20.602], [-3.098, 6.626, 20.6], [-4.553, 10.724, 20.594], [-6.358, 8.927, 20.594], [0.9, 6.877, 20.597], [-4.91, 4.83, 20.61], [3.438, 6.626, 20.599], [-2.373, 4.575, 20.603], [-3.821, 8.676, 20.595], [0.178, 2.014, 21.668], [-1.282, 6.11, 21.68], [-2.731, 10.211, 21.672], [-3.456, 3.031, 21.68], [-4.903, 7.138, 21.675], [2.356, 5.08, 21.671], [-4.937, 9.458, 22.746], [2.334, 7.399, 22.771], [-3.484, 5.364, 22.757], [-0.911, 9.702, 22.769], [-6.729, 7.652, 22.766], [0.538, 5.596, 22.74], [-1.279, 3.805, 22.754], [-2.718, 7.913, 22.757], [-4.174, 12.008, 22.722], [-0.2, 7.654, 22.77], [-6.005, 5.614, 22.763], [1.262, 3.555, 22.752]]}}], "notes_on_the_results": {"notes": ["the search could add or remove atoms at the chemical potentials given, as if from a reservoir, and the interface energy includes what that gained; had the two crystals been their only source, with pure elements left over or the alloy's proportions shifted, the same cells would give 0.96 J/m², or less if those elements reacted in turn"]}, "run_times": ["structure search with the learned potential PET-MAD, 3 runs (126 to 193 atoms): 806 to 1,272 s each on 16 vCPUs (AMD EPYC).", "r²SCAN relaxation in our DFT code, 3 runs (126 to 193 atoms): 192 to 418 s each on 16 vCPUs (Intel Xeon).", "r²SCAN single point in our DFT code (126 atoms): 411 s on 16 vCPUs (AMD EPYC).", "r²SCAN single point in our DFT code, 2 runs (132 to 193 atoms): 328 to 392 s each on 16 vCPUs (AMD EPYC, Intel Xeon)."]}